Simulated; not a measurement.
{"formula": "BiFeIn2O6", "space_group": "R3", "property": "phonon spectrum", "method": {"name": "harmonic phonons by finite displacements in r²SCAN+U", "program": "The DFT code for the forces and phonopy 4.13 for the interpolation, with our own scripts for the force constants and sums", "known_error": "In our tests of r²SCAN on magnetic insulators, mostly with a U, the highest optical frequency at Γ, without any longitudinal shift, was typically 1% from the measured one and at worst 35% (17 crystals), and the entropy, which lacks the spins' part, up to 22% too low (4)."}, "notes": ["The force constants are from frozen waves at 8 distinct wavevectors, on a superlattice that is at least 11 Å across.", "Its magnetic state has less symmetry than its space group, as has any distortion that comes with it, which can split modes, and where it makes two kinds of one named point, the softer is listed.", "The LO–TO splitting is from Born charges and ε∞ found by perturbation theory with PBEsol+U, on the crystal as relaxed in PBEsol+U, with a U of 3.5 eV on Fe, so the longitudinal modes and the highest frequency are less sure than the rest.", "The optical frequencies at Γ are without the shift of the longitudinal modes.", "The sums over the modes are given whether or not the crystal survives to each temperature, and leave out anharmonicity, thermal expansion and the spins' part.", "An instability between the calculated wavevectors could be missed, as could a weak one to a uniform strain.", "The Debye temperature is that of a Debye spectrum with the same mean frequency, and can lie far from the usual one, which rests on the sound waves.", "The dispersion's lines are in the reciprocal axes of the conventional cell, and run from Γ up to the wave that doubles the primitive cell. A point with * is interpolated, which is least sure for the lowest branches, and can make a real mode imaginary. At ζ = 0 the longitudinal modes have their shift for that direction. The moments make some equivalent directions unlike. Each line is only one of those, and its indices don't say which.", "Wavevectors q are in the reciprocal axes of the conventional cell.", "The vibrations are calculated without spin–orbit coupling, which can shift them with such heavy atoms.", "The remaining notes are on the crystal's structure and ground state.", "In our tests on oxides, the gap in r²SCAN with a U missed measured ones by 0.5 eV on average, and was about as often too wide as too narrow.", "r²SCAN+U can choose the wrong magnetic order, or give one to a crystal that really has none."], "structure": {"cell": {"a": 5.531, "c": 14.667}, "sites": [["Bi", "3a", 0, 0, 0], ["Fe", "3a", 0, 0, 0.485], ["In", "3a", 0, 0, 0.2733], ["In", "3a", 0, 0, 0.7823], ["O", "9b", 0.0291, 0.2915, 0.3862], ["O", "9b", 0.0232, 0.6809, 0.5447]], "relaxed_in": "r²SCAN+U (U = 2.5 eV on Fe)", "starting_structure": "a calculated one from the Alexandria database"}, "values": {"has_imaginary_modes": false, "highest_frequency_cm-1": 599, "optical_frequencies_at_gamma_cm-1": [109, 124, 124, 161, 177, 177, 217, 221, 221, 247, 248, 256, 284, 284, 318, 330, 330, 374, 374, 396, 443, 443, 459, 531, 531, 554, 597], "highest_longitudinal_frequency_at_gamma_cm-1": 598, "frequencies_at_zone_boundary_cm-1": {"q = (0, 1/2, 1)": [59, 73, 90, 102, 114, 123, 143, 156, 175, 189, 204, 210, 244, 262, 281, 291, 307, 309, 327, 354, 376, 387, 412, 447, 479, 499, 534, 563, 582, 587], "q = (1/2, 0, 1/2)": [61, 67, 76, 100, 115, 136, 162, 172, 181, 197, 219, 229, 233, 255, 264, 272, 286, 325, 340, 348, 373, 407, 412, 444, 468, 502, 545, 557, 588, 591], "q = (0, 0, 3/2)": [69, 69, 82, 106, 106, 134, 166, 177, 178, 178, 213, 213, 256, 256, 283, 283, 304, 328, 328, 355, 375, 375, 459, 466, 466, 520, 520, 531, 585, 597]}, "dispersion_cm-1": {"(ζ, 0, 0)": {"ζ = 0": [0, 0, 0, 109, 124, 134, 161, 177, 178, 217, 221, 233, 247, 252, 256, 284, 309, 318, 330, 365, 374, 396, 428, 443, 459, 514, 531, 554, 560, 597], "ζ = 3/4*": [54, 72, 80, 109, 124, 133, 145, 162, 176, 198, 212, 227, 251, 264, 272, 279, 294, 314, 336, 352, 370, 398, 434, 454, 475, 492, 536, 550, 582, 596], "ζ = 3/2": [59, 73, 90, 102, 114, 123, 143, 156, 175, 189, 204, 210, 244, 262, 281, 291, 307, 309, 327, 354, 376, 387, 412, 447, 479, 499, 534, 563, 582, 587]}, "(ζ, ζ, 0)": {"ζ = 0": [0, 0, 0, 109, 124, 134, 161, 177, 178, 217, 221, 233, 247, 252, 256, 284, 309, 318, 330, 365, 374, 396, 428, 443, 459, 514, 531, 554, 560, 597], "ζ = 1/3*": [63, 74, 79, 109, 116, 134, 140, 155, 184, 196, 216, 231, 241, 256, 273, 286, 297, 323, 331, 339, 371, 391, 415, 431, 469, 506, 548, 558, 586, 590], "ζ = 1/2": [59, 73, 90, 102, 114, 123, 143, 156, 175, 189, 204, 210, 244, 262, 281, 291, 307, 309, 327, 354, 376, 387, 412, 447, 479, 499, 534, 563, 582, 587]}, "(0, 0, ζ)": {"ζ = 0": [0, 0, 0, 113, 124, 124, 161, 177, 177, 221, 221, 240, 247, 248, 284, 284, 312, 330, 330, 362, 373, 374, 424, 443, 443, 531, 531, 534, 566, 598], "ζ = 3/4*": [44, 49, 78, 109, 112, 126, 156, 164, 186, 214, 220, 230, 247, 250, 278, 286, 312, 313, 340, 356, 369, 381, 442, 450, 459, 522, 532, 533, 575, 599], "ζ = 3/2": [69, 69, 82, 106, 106, 134, 166, 177, 178, 178, 213, 213, 256, 256, 283, 283, 304, 328, 328, 355, 375, 375, 459, 466, 466, 520, 520, 531, 585, 597]}}, "density_of_states": {"bin_width_cm-1": 40, "percent_of_modes": [0, 8, 8, 9, 7, 8, 11, 8, 7, 6, 5, 6, 3, 6, 8]}, "mean_frequency_cm-1": 297, "mean_frequency_by_element_cm-1": {"Bi": 106, "Fe": 230, "In": 169, "O": 383}, "debye_temperature_of_the_mean_frequency_K": 570, "widest_gap_cm-1": 10, "branch_groups": [{"branches": 3, "range_cm-1": [0, 90], "kinetic_energy_percent": {"Bi": 63, "In": 26}}, {"branches": 27, "range_cm-1": [100, 599], "kinetic_energy_percent": {"O": 66, "In": 19, "Fe": 11}}], "zero_point_energy_meV_per_atom": 55.3, "vibrational_free_energy_meV_per_atom": {"50 K": 55, "100 K": 53, "200 K": 42, "298 K": 22, "600 K": -76, "1000 K": -264}, "vibrational_entropy_J_per_K_mol_atoms": {"50 K": 1.8, "100 K": 6.2, "200 K": 15.4, "298 K": 22.9, "600 K": 38.5, "1000 K": 50.9}, "isochoric_heat_capacity_J_per_K_mol_atoms": {"50 K": 3.7, "100 K": 9.4, "200 K": 17.0, "298 K": 20.5, "600 K": 23.7, "1000 K": 24.5}, "isochoric_specific_heat_at_298_K_J_per_g_K": 0.348, "mean_on_site_force_constant_N_per_m": {"Bi": 194, "Fe": 200, "In": 246, "O": 155}, "rms_displacement_along_one_axis_at_298_K_Å": {"Bi": 0.078, "Fe": 0.072, "In": 0.07, "O": 0.086}, "rms_displacement_along_one_axis_at_0_K_Å": {"Bi": 0.031, "Fe": 0.04, "In": 0.033, "O": 0.058}, "rms_displacement_by_axis_at_298_K_Å": {"Bi": {"c": 0.08, "perpendicular to c": 0.076}, "Fe": {"c": 0.077, "perpendicular to c": 0.069}, "In": {"c": 0.074, "perpendicular to c": 0.068}, "O": {"c": 0.093, "perpendicular to c": 0.082}}}, "ground_state": {"method": "r²SCAN+U", "program": "dft", "energy_above_hull_meV_per_atom": 94, "magnetic_order": "antiferromagnetic"}, "notes_on_the_results": {"notes": ["The zone's boundary is listed only where a wave doubles the cell. The softest mode there has 63% of its kinetic energy on Bi, 24% on In and 11% on O. Bi moves furthest.", "The forces are those of its calculated antiferromagnetic order at 0 K."]}, "run_times": {"this_property": ["r²SCAN+U single point, 280 runs (spin-polarised): from 13 s (20 atoms, 108 k-points) to 2.7 min (40 atoms, 54 k-points) on 16 vCPUs, summing to 4.9 h.", "PBEsol+U single point (20 atoms, 32 k-points, spin-polarised): 15 s on 4 vCPUs (Intel Xeon).", "PBEsol+U single point (20 atoms, 168 k-points, spin-polarised): 27 s on 16 vCPUs (Intel Xeon).", "PBEsol+U relaxation (20 atoms, 32 k-points, spin-polarised, 6 steps): 11 s on 16 vCPUs (AMD EPYC).", "PBEsol+U single point with band energies, 3 runs (20 atoms, 168 k-points, spin-polarised): from 38 s (bands at 145 k-points) to 72 s (bands at 15 k-points) on 16 vCPUs, summing to 2.7 min.", "PBEsol+U DFPT permittivity and Born charges with their ground state (20 atoms, 75 k-points, further k-points of its own for the field's response, spin-polarised): 2.6 min on 16 vCPUs (Intel Xeon).", "phonopy, phonon spectrum and thermal properties from given force constants (10 atoms): 4 s on 4 vCPUs (Intel Xeon).", "phonopy, phonon density of states from given force constants (10 atoms): 3 s on 4 vCPUs (Intel Xeon).", "phonopy, phonon dispersion from given force constants (10 atoms): 2 s on 4 vCPUs (Intel Xeon).", "Together these used 80 vCPU-hours."]}}